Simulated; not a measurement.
{"formula": "Y4Sc3Pd2", "space_group": "C2/m", "property": "orbital make-up of the electronic states", "method": {"name": "r²SCAN, with Löwdin's projections of the states", "program": "our DFT code", "known_error": "In our tests on 61 crystals, our DFT code and VASP agreed within 0.05 eV on a centre and 1 point on a share nine times in ten, but another choice of orbitals often changes a share by 10 to 60% of itself, and typically moves a centre by 0.1 eV, or by 0.3 for an early metal's d and 0.7 for a metal's p."}, "notes": ["Our DFT code projects the states on free atoms' orbitals, made orthogonal by Löwdin's method, and our own script averages over energy, so counts and shares are approximate.", "The remaining notes are on the crystal's structure and ground state.", "r²SCAN can give a metal moments that are too large, or that the real one lacks, and can choose the wrong order."], "values": {"filled_shells": null, "shares_at_the_fermi_level_percent": null}, "structure": {"cell": {"a": 16.523, "b": 3.578, "c": 8.791, "beta": 114.09}, "sites": [["Y", "4i", 0.2363, 0, 0.1693], ["Y", "4i", 0.3761, 0, 0.6164], ["Sc", "2a", 0, 0, 0], ["Sc", "4i", 0.0678, 0, 0.6821], ["Pd", "4i", 0.3914, 0, 0.0616]], "relaxed_in": "r²SCAN", "starting_structure": "a calculated one from the Alexandria database"}, "ground_state": {"method": "r²SCAN", "program": "our DFT code", "energy_above_hull_meV_per_atom": 80, "magnetic_order": "antiferromagnetic"}, "notes_on_the_results": {"notes": ["A run for this analysis departs from the ground state's: a moment differs by 0.35 μB. So one of the two isn't converged, or they are in different states. For that reason its figures, which follow, don't count as the crystal's values. Filled states per atom, of the shells that this analysis covers, with their centre, and in brackets their mean energies around the 10% and the 90% mark: Y 4d, 2.1 electrons at −1.16 eV (−3.48 to −0.16); Sc 3d, 1.7 electrons at −1.30 eV (−3.90 to −0.15); Pd 4d, 9.2 electrons at −3.85 eV (−4.24 to −3.26). Energies are from the Fermi level, and states are counted down to −12 eV, or −17 for Y 4d and Sc 3d. A shell may have gaps between its marks, and a little weight in a distant band can pull either one far out. The d shells of Y and Sc are wide enough to take in part of their neighbours' states, so their counts can be too high.", "A run for this analysis departs from the ground state's: a moment differs by 0.35 μB. So one of the two isn't converged, or they are in different states. For that reason its figures, which follow, don't count as the crystal's values. States at the Fermi level, per eV and per atom of each element: Y 4d 1.172, Sc 3d 1.180 and Pd 4d 0.130. So the states there are 46% Y 4d, 35% Sc 3d, 3% Pd 4d and 16% in other orbitals. The d shells of Y and Sc are wide enough to take in part of their neighbours' states, so their shares can be too high. All the states, of both spins, per eV and atom: 1.129 at the Fermi level. Below it they average 1.172 over 0.3 eV and 0.863 over 1.5 eV, and above it 1.100 and 1.241. Within 1.5 eV of the Fermi level, and averaged over about 0.1 eV, that density is highest (1.73) at the upper end of that range. It is lowest (0.60) at the lower end of that range."]}, "run_times": {"this_property": ["Our DFT code, r²SCAN single point with density of states (9 atoms, 500 k-points, 2,888-point k-mesh for the density of states, spin-polarised): 19 min on 16 vCPUs (AMD EPYC).", "Our DFT code, r²SCAN single point with density of states (9 atoms, 1,575 k-points, 2,888-point k-mesh for the density of states, spin-polarised): 45 min on 32 vCPUs (Intel Xeon).", "Together these used 29 vCPU-hours."]}}